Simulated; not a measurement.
{"formula": "YPd2Cu3", "space_group": "P6/mmm", "property": "Bader charges", "method": {"name": "r²SCAN, with Bader's analysis of the density", "program": "our DFT code", "known_error": "In our tests on over 100 crystals, our DFT code's and VASP's mean charges of an element differed by 0.01 e in the median, and by about 0.3 e at most, in perchlorates, where our DFT code's match a calculation with all the electrons."}, "notes": ["A Bader charge is not an oxidation state: in a salt it's usually smaller, and in an alloy it also counts how the atoms share the space.", "Our own script averages the atoms' charges, and gives any maximum of the density on a bond between two like atoms of a non-metal or metalloid to those atoms.", "Electrons between the atoms, as in an electride, count as an atom's unless the density has a maximum there."], "structure": {"cell": {"a": 5.053, "c": 4.275}, "sites": [["Y", "1a", 0, 0, 0], ["Pd", "2c", "1/3", "2/3", 0], ["Cu", "3g", 0.5, 0, 0.5]], "relaxed_in": "r²SCAN", "starting_structure": "a calculated one from the Alexandria database"}, "values": {"mean_charges_e": {"Y": 1.81, "Pd": -0.72, "Cu": -0.12}, "mean_basin_volumes_Å3": {"Y": 15.3, "Pd": 18.0, "Cu": 14.4}}, "ground_state": {"method": "r²SCAN", "program": "our DFT code", "energy_above_hull_meV_per_atom": 18, "magnetic_order": "none"}, "run_times": {"this_property": ["Our DFT code, r²SCAN single point with Bader charges (6 atoms, 1,200 k-points): 18 s on 4 vCPUs (AMD EPYC)."]}}